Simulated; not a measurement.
{"formula": "PrRu4Sb12", "space_group": "Im-3", "property": "surface energy and work function", "of": {"face": "(2 1 1)", "terminations": ["Sb, with PrRu (out of PrRu2) at 0.10 Å and Sb at 0.19 Å beneath it as cut", "Ru (out of PrRu2), with Sb at 0.61 Å beneath it as cut"]}, "method": {"name": "r²SCAN on a slab", "program": "our DFT code", "known_error": "In our r²SCAN tests, work functions were 0.2 eV too low on average and up to 0.7 (37 faces of 16 crystals), and five elements' mean surface energies within 21% of measurement; compounds' are untested."}, "notes": ["The surface stress is rough: in our test on one face of a metal, it went from 0.8 to 1.9 N/m with the mesh and the thickness.", "The cut isn't flat, but goes round some atoms.", "The slab's two sides differ, so its energy and stress are their means, and any pair of numbers is in the order of the terminations.", "The slab is bare and stoichiometric. A learned potential (PET-OMat) chose its cut and starting positions, from which r²SCAN relaxed it, with its middle held. A reconstruction may have been missed, and no other thickness was tried.", "The values leave out spin–orbit coupling.", "The remaining notes are on the crystal's structure and ground state.", "Pr is calculated as trivalent, with its 4f electrons held in the core, so their moment and levels are left out. Its PAW file is pslibrary's, regenerated with an added f projector that was set by agreement with VASP.", "The ground state's values with spin–orbit coupling are our DFT code's without it, plus the changes that VASP finds in r²SCAN, since our DFT code can't add it with our PAW files that hold 4f electrons in the core."], "values": {"mean_surface_energy_J_per_m2": 1.13, "work_function_eV": [4.3, 4.48], "mean_tensile_surface_stress_averaged_over_directions_N_per_m": 0.3, "outer_atoms_move_out_from_slab_middle_A": [{"Sb": -0.17}, {"Ru": -0.21}]}, "structure": {"cell": {"a": 9.334}, "sites": [["Pr", "2a", 0, 0, 0], ["Ru", "8c", 0.25, 0.25, 0.25], ["Sb", "24g", 0, 0.1579, 0.341]], "relaxed_in": "r²SCAN", "starting_structure": "a calculated one from the Open Quantum Materials Database", "slab": {"atoms": 51, "thickness_A": 11.4, "surface_cell": {"a": 8.08, "b": 13.2, "gamma": 90.0}}}, "ground_state": {"method": "r²SCAN", "program": "our DFT code", "energy_above_hull_meV_per_atom": 0, "magnetic_order_without_4f_moments": "none"}, "notes_on_the_results": {"notes": ["The cut breaks 7.5 Ru–Sb (2.63 Å), 4.7 Pr–Sb (3.51 Å) and 3.7 Sb–Sb (2.95 to 2.97 Å) bonds per nm², for the two new faces together.", "Another cut of this face gives 1.11 J/m², as the mean of its two sides."]}, "run_times": {"this_property": ["The learned potential PET-OMat, first guess at the structure, which DFT may not use (17 atoms): 6 s on 4 vCPUs (AMD EPYC).", "The learned potential PET-OMat, screening and relaxations of candidate slabs, 3 runs (at most 112 atoms): from 98 s (1 face) to 4.6 min (8 faces) on 16 vCPUs (AMD EPYC), summing to 9.1 min.", "Our DFT code, r²SCAN relaxation in a fixed cell, 5 runs (cell with vacuum): from 82 s (34 atoms, 25 k-points, 7 steps) to 5.7 min (51 atoms, 15 k-points, 6 steps) on 16 vCPUs (Intel Xeon), summing to 15 min.", "Our DFT code, r²SCAN single point, 8 runs: from 76 s (34 atoms, 49 k-points, cell with vacuum) to 3.9 min (51 atoms, 35 k-points, cell with vacuum) on 16 vCPUs, summing to 17 min.", "Together these used 11 vCPU-hours.", "These runs were for 5 cuts of its faces together."]}}